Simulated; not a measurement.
{"formula": "C8H5ClN2O2", "space_group": "P2_1/c", "property": "band gap", "method": {"name": "HSE06, without phonons or spin–orbit coupling, but for the values that name the coupling", "program": "dft", "known_error": ""}, "notes": ["HSE06's band edges were sought on its k-mesh, at points where the ground state's bands lie at or near their edges, and where its own levels pointed to a narrower gap. So a place that symmetry doesn't fix is usually taken from those bands, and is only rough.", "Coordinates of k are in the reciprocal axes of the conventional cell."], "structure": {"cell": {"a": 7.189, "b": 7.433, "c": 14.144, "beta": 93.24}, "sites": [["C", "4e", 0.0884, 0.2131, 0.4288], ["C", "4e", 0.1448, 0.1042, 0.8984], ["C", "4e", 0.2252, 0.1423, 0.0556], ["C", "4e", 0.2297, 0.0158, 0.9814], ["C", "4e", 0.2954, 0.1042, 0.1462], ["C", "4e", 0.305, 0.6542, 0.4979], ["C", "4e", 0.3703, 0.5668, 0.6627], ["C", "4e", 0.3742, 0.6914, 0.5897], ["H", "4e", 0.0906, 0.6326, 0.2281], ["H", "4e", 0.1024, 0.0932, 0.5631], ["H", "4e", 0.2875, 0.2004, 0.2034], ["H", "4e", 0.3085, 0.7535, 0.4422], ["H", "4e", 0.4246, 0.6039, 0.7328], ["O", "4e", 0.0058, 0.0955, 0.3805], ["O", "4e", 0.1447, 0.616, 0.294], ["N", "4e", 0.1019, 0.0564, 0.8123], ["N", "4e", 0.1396, 0.1998, 0.5221], ["Cl", "4e", 0.4696, 0.5974, 0.1145]], "relaxed_in": "r²SCAN+rVV10", "starting_structure": "a measured one from the Crystallography Open Database"}, "values": {"band_gap_eV": 3.0, "gap_type": "indirect, but nearly direct", "valence_top_at": "zone-boundary point k = (0.5, 0, 0)", "conduction_bottom_at": "near k = (0.19, 0, 0.23)", "least_direct_gap_eV": 3.02, "least_direct_gap_at": "zone-boundary point k = (0.5, 0, 0)", "band_gap_with_spin_orbit_eV": 3.0}, "ground_state": {"method": "r²SCAN+rVV10", "program": "dft", "energy_above_hull_meV_per_atom": 342, "band_gap_eV": 2.21, "magnetic_order": "none"}, "notes_on_the_results": {"notes": ["At their nearest, the two edges' k-points lie 0.28 Å⁻¹ apart.", "Spin–orbit coupling doesn't change the gap in r²SCAN on this structure, and so is taken not to change HSE06's.", "The remaining notes are on the crystal's structure and ground state.", "Its volume ends 5% smaller than in the measured structure from which it began. The calculation leaves out thermal and zero-point expansion."]}, "run_times": {"this_property": ["HSE06 single point with band energies (72 atoms, 18 k-points, bands at 8 k-points): 52 s on 32 vCPUs (Intel Xeon).", "r²SCAN single point, 2 runs (72 atoms): 11 s (18 k-points) and 30 s (48 k-points) on 16 vCPUs (Intel Xeon).", "r²SCAN single point with band energies, 2 runs (72 atoms, 18 k-points): 44 s (bands at 53 k-points) and 49 s (bands at 43 k-points) on 16 vCPUs (Intel Xeon).", "r²SCAN+SOC single point with band energies (72 atoms, 18 k-points, with a search for the band edges over many further k-points): 67 s on 16 vCPUs (Intel Xeon).", "Together these used 81 vCPU-minutes.", "Of these, the runs added for a study of the band edges with spin–orbit coupling (methods run: r²SCAN, r²SCAN+SOC) used 54 vCPU-minutes.", "A calculation may also rest on runs that weren't added for it."]}}